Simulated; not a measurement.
{"formula": "TbAuIn", "space_group": "P-62m", "property": "orbital make-up of the electronic states", "method": {"name": "r²SCAN, with Löwdin's projections of the states", "program": "our DFT code", "known_error": "In our tests on 61 crystals, our DFT code and VASP agreed within 0.05 eV on a centre and 1 point on a share nine times in ten, but another choice of orbitals often changes a share by 10 to 60% of itself, and typically moves a centre by 0.1 eV, or by 0.3 for an early metal's d and 0.7 for a metal's p."}, "notes": ["Our DFT code projects the states on free atoms' orbitals, made orthogonal by Löwdin's method, and our own script averages over energy, so counts and shares are approximate.", "A shell's centre is the mean energy of the middle 80% of its filled states, over all its element's atoms, and its marks are the means around their 10% and 90% points. Its count includes its share of the bonds, so a formally empty shell has one too.", "Energies are from the Fermi level, and states are counted down to −12 eV, or −17 for Tb 5d, In 5s and In 5p. A shell may have gaps between its marks, so its centre is a mean and needn't be a level. Weight in a distant band can pull a mark far out, and the centre too.", "Densities of states are of both spins, and are converged to about 5%, except beside narrow peaks and in dips. Those at the Fermi level are averaged over about 0.1 eV, so beside a steep edge they take in its tail.", "The rest of the states lies in shells that aren't named, such as most elements' outer s, or in no orbital, as between the atoms. Most metals' empty p shells aren't projected on, so their neighbours' counts and shares take in part of that weight.", "The d shell of Tb is wide enough to take in part of the neighbours' states, so its weight in the filled states and at the Fermi level can be too high.", "These states are calculated without spin–orbit coupling, which would split Au 5d and In 5p.", "The remaining notes are on the crystal's structure and ground state.", "Tb is calculated as trivalent, with its 4f electrons held in the core, so their moment and levels are left out. Its PAW file is pslibrary's, regenerated with an added f projector that was set by agreement with VASP.", "The ground state's values with spin–orbit coupling are our DFT code's without it, plus the changes that VASP finds in r²SCAN, since our DFT code can't add it with our PAW files that hold 4f electrons in the core."], "caution": "The crystal's structure or ground state is in some doubt; see the notes after the results.", "structure": {"cell": {"a": 7.758, "c": 3.938}, "sites": [["Tb", "3f", 0.4038, 0, 0], ["Au", "1a", 0, 0, 0], ["Au", "2d", "1/3", "2/3", 0.5], ["In", "3g", 0.7386, 0, 0.5]], "relaxed_in": "r²SCAN", "starting_structure": "a measured one from the Crystallography Open Database"}, "values": {"filled_shells": {"Tb 5d": {"electrons_per_atom": 2.2, "centre_eV": -2.58, "lower_mark_eV": -6.2, "upper_mark_eV": -0.4}, "Au 5d": {"electrons_per_atom": 9.5, "centre_eV": -5.28, "lower_mark_eV": -5.9, "upper_mark_eV": -4.5}, "In 5s": {"electrons_per_atom": 1.2, "centre_eV": -6.03, "lower_mark_eV": -8.4, "upper_mark_eV": -2.3}, "In 5p": {"electrons_per_atom": 2.4, "centre_eV": -2.78, "lower_mark_eV": -6.4, "upper_mark_eV": -0.5}}, "states_at_the_fermi_level_per_eV_per_atom": 0.34, "mean_states_per_eV_per_atom_in_ranges_from_the_fermi_level": {"−1.5 to 0 eV": 0.52, "−0.3 to 0 eV": 0.38, "0 to 0.3 eV": 0.27, "0 to 1.5 eV": 0.52}, "shares_at_the_fermi_level_percent": {"Tb 5d": 51, "In 5p": 26, "Au 5d": 5, "In 5s": 2, "the rest": 16}, "states_at_the_fermi_level_per_eV_per_atom_of_its_element": {"Tb 5d": 0.53, "Au 5d": 0.054, "In 5s": 0.022, "In 5p": 0.27}}, "ground_state": {"method": "r²SCAN", "program": "our DFT code", "energy_above_hull_meV_per_atom": 0, "magnetic_order_without_4f_moments": "none"}, "notes_on_the_results": {"notes": ["Within 1.5 eV of the Fermi level the density of states, per eV and atom and averaged over about 0.1 eV, is highest (0.76) at −0.65 eV. It stays above half of that from −1.58 to −0.12 eV, which reaches beyond those 1.5 eV. Within 1.5 eV of the Fermi level it is lowest (0.23) at +0.30 eV.", "The remaining notes are on the crystal's structure and ground state.", "Learned potentials relaxed some other structures of this formula and put them higher, and DFT didn't calculate them, so one may still be lower."]}, "run_times": {"this_property": ["Our DFT code, r²SCAN single point with density of states (9 atoms, 324 k-points, 1,700-point k-mesh for the density of states): 28 s on 16 vCPUs (AMD EPYC)."]}}